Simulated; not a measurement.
{"formula": "CaCu2GaSi", "space_group": "Imm2", "property": "orbital make-up of the electronic states", "method": {"name": "r²SCAN, with Löwdin's projections of the states", "program": "our DFT code", "known_error": "In our tests on 61 crystals, our DFT code and VASP agreed within 0.05 eV on a centre and 1 point on a share nine times in ten, but another choice of orbitals often changes a share by 10 to 60% of itself, and typically moves a centre by 0.1 eV, or by 0.3 for an early metal's d and 0.7 for a metal's p."}, "notes": ["Our DFT code projects the states on free atoms' orbitals, made orthogonal by Löwdin's method, and our own script averages over energy, so counts and shares are approximate.", "A shell's centre is the mean energy of the middle 80% of its filled states, over all its element's atoms, and its marks are the means around their 10% and 90% points. Its count includes its share of the bonds, so a formally empty shell has one too.", "Energies are from the Fermi level, and states are counted down to −12 eV, or −17 for Ga 4s, Ga 4p and Si 3p. A shell may have gaps between its marks, so its centre is a mean and needn't be a level. Weight in a distant band can pull a mark far out, and the centre too.", "Densities of states are of both spins, and are converged to about 5%, except beside narrow peaks and in dips. Those at the Fermi level are averaged over about 0.1 eV, so beside a steep edge they take in its tail.", "The rest of the states lies in shells that aren't named, such as most elements' outer s, or in no orbital, as between the atoms. Most metals' empty p shells aren't projected on, so their neighbours' counts and shares take in part of that weight.", "The empty d shell of Ca is projected on for the shares, and not for the counts.", "The d shell of Ca is wide enough to take in part of the neighbours' states, so its weight at the Fermi level can be too high."], "values": {"filled_shells": {"Cu 3d": {"electrons_per_atom": 9.7, "centre_eV": -3.24, "lower_mark_eV": -4.0, "upper_mark_eV": -2.2}, "Ga 4s": {"electrons_per_atom": 1.3, "centre_eV": -6.65, "lower_mark_eV": -10.0, "upper_mark_eV": -1.6}, "Ga 4p": {"electrons_per_atom": 2.7, "centre_eV": -3.32, "lower_mark_eV": -7.8, "upper_mark_eV": -0.7}, "Si 3p": {"electrons_per_atom": 3.4, "centre_eV": -3.1, "lower_mark_eV": -6.4, "upper_mark_eV": -0.6}}, "states_at_the_fermi_level_per_eV_per_atom": 0.35, "mean_states_per_eV_per_atom_in_ranges_from_the_fermi_level": {"−1.5 to 0 eV": 0.42, "−0.3 to 0 eV": 0.4, "0 to 0.3 eV": 0.31, "0 to 1.5 eV": 0.27}, "shares_at_the_fermi_level_percent": {"Si 3p": 24, "Ca 3d": 21, "Ga 4p": 17, "Cu 3d": 12, "Ga 4s": 3, "the rest": 23}, "states_at_the_fermi_level_per_eV_per_atom_of_its_element": {"Ca 3d": 0.36, "Cu 3d": 0.11, "Ga 4s": 0.054, "Ga 4p": 0.3, "Si 3p": 0.41}}, "structure": {"cell": {"a": 4.001, "b": 4.068, "c": 10.328}, "sites": [["Ca", "2a", 0, 0, 0], ["Cu", "2a", 0, 0, 0.3896], ["Cu", "2b", 0, 0.5, 0.7381], ["Ga", "2b", 0, 0.5, 0.2573], ["Si", "2a", 0, 0, 0.6141]], "relaxed_in": "r²SCAN", "starting_structure": "a calculated one from the Alexandria database"}, "ground_state": {"method": "r²SCAN", "program": "our DFT code", "energy_above_hull_meV_per_atom": 60, "magnetic_order": "none"}, "notes_on_the_results": {"notes": ["Within 1.5 eV of the Fermi level the density of states, per eV and atom and averaged over about 0.1 eV, is highest (0.54) at the lower end of that range. Within 1.5 eV of the Fermi level it is lowest (0.19) at the upper end of that range."]}, "run_times": {"this_property": ["Our DFT code, r²SCAN single point with density of states, 2 runs (5 atoms, 10×10×10 k-mesh, 18×18×18 k-mesh for the density of states): 28 to 29 s each on 16 vCPUs (AMD EPYC).", "Of these, the runs added for the analysis of the shells (methods run: r²SCAN) used 7.5 vCPU-minutes.", "Of these, the runs added for the analysis of the Fermi level (methods run: r²SCAN) used 7.7 vCPU-minutes.", "A calculation may also rest on runs that weren't added for it."]}}